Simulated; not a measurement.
{"formula": "KCeTe2", "space_group": "R-3m", "property": "effective masses", "method": {"name": "r²SCAN+rVV10 without spin–orbit coupling or phonons, as the bare bands' conductivity masses, averaged over each edge's carriers at 300 K", "program": "The DFT code and BoltzTraP2 26.3.1"}, "notes": ["A carrier's mass is the harmonic mean over directions.", "The distance to the next band is the least at one k-point, among the states within 0.1 eV of the edge.", "The masses are averaged over magnetic domains.", "Spin–orbit coupling on its heavy atoms can change the masses markedly.", "The moments are held in their order, which a real crystal may have lost at 300 K. Another order, even of nearly the same energy, can halve or double a heavy mass.", "Values are capped at 50 mₑ. A heavier mass is only rough, and the interpolation's noise can make it far too light.", "The remaining notes are on the crystal's structure and ground state.", "r²SCAN leaves the 4f electron of trivalent Ce at the Fermi level, which can make an insulator a metal. A partly filled 4f shell has several states in r²SCAN, and a calculation can end in one that is up to 0.1 eV per atom above the lowest.", "r²SCAN+rVV10 can choose the wrong magnetic order, or give one to a crystal that really has none."], "caution": "Some of these results are doubtful; see the notes after them.", "values": {"electron_mass_mₑ": 17, "electron_masses_by_direction_mₑ": {"in the ab plane": 12, "along c": "over 50"}, "electron_density_of_states_mass_mₑ": 21, "effective_density_of_conduction_states_at_300_K_per_cm3": 2.5e+21, "distance_to_the_next_conduction_band_of_its_spin_eV": 0.0, "hole_mass_mₑ": "over 50", "hole_masses_by_direction_mₑ": {"in the ab plane": "over 50", "along c": "over 50"}, "hole_density_of_states_mass_mₑ": 28, "effective_density_of_valence_states_at_300_K_per_cm3": 3.7e+21, "distance_to_the_next_valence_band_of_its_spin_eV": 0.81}, "structure": {"cell": {"a": 4.645, "c": 24.211}, "sites": [["K", "3a", 0, 0, 0], ["Ce", "3b", 0, 0, 0.5], ["Te", "6c", 0, 0, 0.2395]], "relaxed_in": "r²SCAN+rVV10", "starting_structure": "a calculated one from the Open Quantum Materials Database"}, "ground_state": {"method": "r²SCAN+rVV10", "program": "dft", "energy_above_hull_meV_per_atom": 0, "magnetic_order": "antiferromagnetic"}, "notes_on_the_results": {"notes": ["Electrons: 12.1 mₑ in the ab plane and 170 along c, with a harmonic mean of 17.5. Their density-of-states mass, with all bands and valleys, is 21.2 mₑ. At the edge's own wavevector, the next band of its spin lies 0.02 eV higher. Among the states within 0.1 eV of the edge, that vertical distance falls to zero.", "Holes: 130 mₑ in the ab plane and 4100 along c, with a harmonic mean of 190. Their density-of-states mass, with all bands and valleys, is 27.7 mₑ. At the edge's own wavevector, the next band of its spin lies 1.46 eV lower. Among the states within 0.1 eV of the edge, that vertical distance falls to about 0.81 eV.", "HSE06 puts a band edge in another valley, so the masses may differ from these.", "The gap of these bands, 1.00 eV, is well under HSE06's, 2.24, so their edges may be other states than the real ones, or have other shapes.", "The conduction band may be cerium's 4f, which r²SCAN misplaces.", "The magnetic cell is twice as large as the crystal's primitive cell. That folds the bands, so the next band can be the same one, brought from another wavevector.", "The remaining notes are on the crystal's structure and ground state.", "Beside the open 4f shell of trivalent Ce, the gap in r²SCAN+rVV10 usually opens at the 4f levels, and one of this size was typically a third of HSE06's in our tests."], "on_the_method": {"known_error": "We have no test on magnets or on bands as narrow as its electrons' and holes', whose masses depend strongly on the functional, and whose real carriers often hop as small polarons."}}, "run_times": {"this_property": ["r²SCAN+rVV10 single point with band energies, 6 runs (8 atoms, 128 k-points, spin-polarised): from 33 s (bands at 58 k-points) to 72 s (bands at 2 k-points) on 16 vCPUs, summing to 5.7 min.", "BoltzTraP2, band interpolation and Boltzmann transport (8 atoms, 12 bands, 478 irreducible k-points): 8 s on 4 vCPUs (AMD EPYC).", "Together these used 91 vCPU-minutes."]}}